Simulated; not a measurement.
{"formula": "Y5RhPt2", "space_group": "Pbam", "property": "plasma frequency and Fermi velocity", "method": {"name": "r²SCAN", "program": "The DFT code and BoltzTraP2 26.3.1", "known_error": "In our tests on 28 metals, its plasma frequencies missed the measured ones by 13% in the median and were mostly too high, most of all in the magnets Fe and FeSn, at 1.7 and 2.6 times the measured."}, "notes": ["BoltzTraP2 interpolated the bands from 648 irreducible k-points. The sums over the Fermi surface are at 300 K, without spin–orbit coupling. The plasma frequency is Drude's, unscreened. All electrons are taken to have one mean free path λ, which isn't calculated. Correlations that make electrons heavier are left out."], "structure": {"cell": {"a": 7.759, "b": 12.013, "c": 4.221}, "sites": [["Y", "2a", 0, 0, 0], ["Y", "4g", 0.1651, 0.2995, 0], ["Y", "4h", 0.1749, 0.5926, 0.5], ["Rh", "2c", 0, 0.5, 0], ["Pt", "4h", 0.0376, 0.8261, 0.5]], "relaxed_in": "r²SCAN", "starting_structure": "a calculated one from the Alexandria database"}, "values": {"plasma_frequency_eV": 2.41, "rms_fermi_velocity_1e5_m_per_s": 2.76, "resistivity_times_mean_free_path_1e-16_ohm_m2": 25.9, "lowest_plasma_frequency_eV": 2.02, "highest_plasma_frequency_eV": 2.88, "resistivity_times_mean_free_path_along_best_axis_1e-16_ohm_m2": 19.0, "resistivity_times_mean_free_path_along_worst_axis_1e-16_ohm_m2": 34.2}, "ground_state": {"method": "r²SCAN", "program": "dft", "energy_above_hull_meV_per_atom": 30, "magnetic_order": "none"}, "notes_on_the_results": {"notes": ["The plasma frequency is 2.88 eV along c, 2.26 along b and 2.02 along a, with a root mean square of 2.41. On their own k-mesh, these sums have 0.72 states per eV and atom at the Fermi level.", "The resistivity times λ is 19.0 × 10⁻¹⁶ Ω m² along c, 29.2 along b and 34.2 along a, with a harmonic mean of 25.9."]}, "run_times": {"this_property": ["r²SCAN single point with band energies, 7 runs (16 atoms, 112 k-points): from 18 s (bands at 46 k-points) to 48 s (bands at 648 k-points) on 16 vCPUs (AMD EPYC), summing to 3.8 min.", "BoltzTraP2, band interpolation and Boltzmann transport, 4 runs (16 atoms, 12 bands): from 3 s (46 irreducible k-points) to 5 s (648 irreducible k-points) on 4 vCPUs (Intel Xeon), summing to 16 s.", "Together these used 62 vCPU-minutes."]}}